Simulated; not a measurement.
{"defect": "a dangling bond on Si, backed by three Si", "passivant": "O", "place": "1.4 Å into the Si from interface 1, Si(001) under nitrided SiO₂", "stack": "nitrided SiO₂ on Si(001)", "series": ["one dangling bond's passivants (at H133, a dangling bond on Si, backed by three Si) in a stack of nitrided SiO₂ on Si(001), by the passivant", "O on the dangling bonds in a stack of nitrided SiO₂ on Si(001)"], "model": "The clean cell has 262 atoms and is 12.2 × 12.2 Å in the plane. It repeats 18 Å of Si and 12 Å of amorphous SiO₂, with no vacuum. In the plane the Si has r²SCAN's lattice constant (a = 5.444 Å). The film is one small, fully bonded network of about 2.3 g/cm³, which stands in for the glass. It has six N atoms near interface 1 and three near interface 2, but its band edges and permittivity are taken as the pure oxide's. The channel's atoms with one, two and three bonds to O or N number 4, 4 and 2 at interface 1, and 4, 6 and 1 at interface 2. The cell is one of 48 networks that were annealed by switching bonds under a model of springs, with five H atoms on chosen sorts of site. The learned potential PET-MAD relaxed the lowest, and r²SCAN chose among eight for a low energy, a clean gap, a small field in the channel and a usual density. The cell was aged until 47 anneals and pushes with PET-MAD proposed nothing that r²SCAN put 0.01 eV lower. r²SCAN then relaxed its atoms and its period. A real interface has many local structures, and this is only one.", "method": "Plane-wave PAW DFT in our DFT code, with waves that fade out about a cutoff of 510 eV and end at 561, the one k-point (¼, ¼, ¼) and 0.01 eV of Gaussian smearing. The meta-GGA r²SCAN and the screened hybrid HSE06 each relaxed all the atoms, at a fixed lattice. The learned potential PET-MAD, which knows no charge, relaxed 11 starts of the bare defect and 70 with the passivant, and proposed their forms. Rough neutral single points, and then the relaxed states' orbitals, suggested which charges could be stable with the Fermi level between about -1.6 and 2.7 eV on HSE06's scale below. No charge past ±4 was tried, nor past ±2 in a cell that differs from the clean one only by an O atom or an added H. r²SCAN relaxed the likeliest forms, and any that were built by rule, with the charge +1, 0 or −1 when bare and +1, 0 or −1 with the passivant. In each charge that the passivated one held, it also relaxed any new form among the lowest two that another learned potential found from those forms and 32 or more distortions. For the passivated defect that search had two rounds, whose starts and forms are counted together, repeats included. The second had more and other distortions, and handed up to twice as many forms to r²SCAN. HSE06 relaxed the lowest of them, and further starts. Each charge's lowest state was then solved again with a free spin and a search for lower electronic states. A charge counts only if it stays at the defect, and its periodic images are removed by this study's own solution of Komsa and Pasquarello's model for layered dielectrics. The single points are only of the charges that HSE06 holds. So small a cell can't show a shallow level. A layer's band edges are calculated apart, in the same functional on a k-mesh, and lined up by the potential at its inner atoms. They are the bulk material's, and lack a thin layer's confinement, though a monolayer's are those of the lone sheet. A crystal's have r²SCAN's shift from spin–orbit coupling, which nothing else has, and a glass's lie in the tails of its bands. No energy has vibrations or temperature.", "known_errors": "Against 10 measured activation energies of H₂'s reaction with dangling bonds and of the H's loss, with zero-point terms, HSE06 was 0.35 eV off on average (16% of their size). That missed our marks, but beat predicting no change between like cases. The others' mean misses were: HISS 0.36 eV (17%), r²SCAN 0.39 eV (18%). At the Si and Ge of a channel, its barriers counted from H₂ in the gas were on average 0.33 eV too low (21%), and its energies to free an H atom 0.48 eV too high (18%). Some of the measured barriers count from H₂ dissolved in the oxide, which could move that first error by 0.1 eV (6%) either way. Those are all in Si, SiGe, SiC or SiO₂, and no other material's, passivant's or step's energy was checked. r²SCAN's anharmonic X–H stretches were on average 2.6% from 12 measured ones, some of them on free surfaces. That failed our check, as it did no better between like cases than predicting no change. Against 10 measured levels of dangling bonds at Si and SiC under SiO₂, HSE06 was 0.58 eV off on average (28% of the gap). That failed our check, as it did no better between like cases than predicting no change. On Si its +1/0 levels were on average 0.31 eV too low (28%), and its 0/−1 levels 0.13 eV too high (12%). On SiC those of a C adatom over a second-layer C, which may not be the measured centre, were 2.01 eV too high (62%). Against 46 measured levels of main-group defects in bulk crystals, placed in the middle of such stacks' channels, HSE06 gave a value for 43, and was 0.13 eV off on average (7% of the gap). That missed our marks, but beat predicting no change between like cases. Against 24 measured levels of transition metals placed likewise, HSE06 was 0.18 eV off on average (13% of the gap). That passed our check. Against 9 measured levels in insulators, which are less surely assigned, HSE06 gave a value for 7, and was 0.54 eV off on average (8% of the insulator's calculated gap), mostly too low. That missed our marks, but beat predicting no change between like cases. Against 36 measured valence offsets at insulators, HSE06 was 0.73 eV off on average (36% of their size), mostly too low. That missed our marks, but beat predicting no change between like cases. HSE06's isotropic hyperfine couplings were a median of 22% from 9 measured ones. That missed our marks, but beat predicting no change between like cases. A 4×4 k-mesh moved r²SCAN's formation energies of seven defects by up to 0.03 eV (about 1%) in a stack on Si that is 12 Å wide, and a Si vacancy's by 0.18 eV (about 5%) in one of 11 Å. The search for forms had one round unless the method says two, and it can miss a lower one, above all in a glass. After one round, a harder search put some charge over 0.1 eV lower in r²SCAN in 18 of 70 random defects, by 0.55 eV on average (19% of those formation energies) and up to 1.3. After two, a third round did so in 8 of 50 others, by 0.47 eV on average (23% of those formation energies) and up to 1.0. A state with fewer than two unpaired electrons had our DFT code's light search for lower electronic states, and its standard one lowered none of 180 such states. In 139 defects, VASP's r²SCAN levels on the same structures differed by 0.02 eV on average (0.8% of the first layer's HSE06 gap). In 73 cases drawn at random, a wider search from another seed found a passivated form over 0.1 eV lower in r²SCAN for 21, by up to 3.44 eV (74% of its binding energy). In 69 cases, VASP's r²SCAN binding energy on the same structures differed by 0.03 eV on average (0.5%).", "notes": ["The stack was built round an H atom at this site, so a larger passivant may have less room than one that was there as the insulator grew.", "In each charge the search preferred forms in which the passivant stays as a cap on that atom. One with other bonds can be lower.", "In HSE06 the passivant isn't only a cap, as it also bonds to other atoms: in charge +1 and 0, Si113; in charge −1, Si174. Such a charge's energies aren't those of one bond.", "Where a charge has rebonded, that goes into its binding and reaction energies too.", "Bare: At a level outside the gap of Si, one of the two charges would in time give its carrier to those bands. It stays at the defect here, since this thin cell's gap is wider or its own atoms hold it.", "With the passivant: In HSE06's charge +1 and 0 every held start rebonded, so that the defect left the site at which it was made, or spread into the glass. A level to a charge that stayed includes that rearrangement, which needn't be undone when the carrier returns.", "With the passivant: In charge 0 the atoms ended in different forms in HSE06 and r²SCAN, so part of their difference is one of structure."], "conventions": "Edges, levels and orbitals count from each functional's own valence edge of Si, where that layer comes nearest to the bare defect. A built-in field makes that edge vary with depth, which moves any energy that changes the charge. A binding energy is what it takes to remove the passivant, and a reaction energy is negative where passivation gives energy off. An energy at an edge or at mid-gap has the Fermi level there in Si, and each defect in its lowest held charge. Atoms keep their numbers in the clean stack, added ones follow those, and z runs across the layers. Each near atom is at its periodic image nearest the defect, so a bond may cross the cell's edge. An IAO charge is an atom's charge in our DFT code's intrinsic atomic orbitals.", "band_edges_eV": {"HSE06": {"Si": {"valence": 0.0, "conduction": 1.13}, "amorphous SiO₂": {"valence": -3.81, "conduction": 3.66}}, "HISS": {"Si": {"valence": 0.0, "conduction": 1.41}, "amorphous SiO₂": {"valence": -4.31, "conduction": 4.23}}, "TASK": {"Si": {"valence": 0.0, "conduction": 1.0}, "amorphous SiO₂": {"valence": -3.62, "conduction": 4.88}}, "r²SCAN": {"Si": {"valence": 0.0, "conduction": 0.76}, "amorphous SiO₂": {"valence": -3.22, "conduction": 3.14}}, "G₀W₀ from HSE06, in the bulk crystal, on HSE06's scale, with no like correction to the defect's levels": {"known_error": "G₀W₀'s edges aren't shown to be better than the hybrids'. It has no vertex terms or vibrations, its gap of Si is 1.41 eV, or 26% over the 1.12 measured at room temperature, and a start from r²SCAN made seven crystals' gaps 6 to 15% narrower.", "Si": {"valence": -0.55, "conduction": 0.86}}}, "binding_energy_eV": {"against a free O atom": {"with both in charge +1": {"HSE06": 6.11, "HISS": 6.22}, "with both in charge 0": {"HSE06": 5.71, "HISS": 5.79, "r²SCAN": 4.92}, "with both in charge −1": {"HSE06": 5.96, "HISS": 6.15, "r²SCAN": 6.2}, "at the valence edge": {"HSE06": 6.04, "HISS": 6.22, "r²SCAN": 5.63}, "at mid-gap": {"HSE06": 5.71, "HISS": 5.79, "r²SCAN": 6.01}, "at the conduction edge": {"HSE06": 5.96, "HISS": 6.15, "r²SCAN": 6.2}}}, "reaction_energy_at_mid-gap_eV": {"exchanging atoms with O₂ molecules": {"HSE06": -3.0, "HISS": -3.26, "r²SCAN": -3.18}, "from H₂O, giving off H₂": {"HSE06": -0.38, "HISS": -0.5, "r²SCAN": -0.7}}, "effect on the gap of Si": {"bare, it has a deep level in the gap; with the passivant, it has a deep level in the gap, with a charge that has rebonded": ["HSE06", "HISS", "TASK"], "bare, it has a deep level in the gap; with the passivant, it has the charge −1 across the gap, as a fixed charge or an ionised acceptor": ["r²SCAN"]}, "lowest_held_charges_as_the_Fermi_level_rises_through_that_gap": {"bare": {"HSE06": ["0", "−1"], "HISS": ["+1", "0", "−1"], "TASK": ["0", "−1"], "r²SCAN": ["0", "−1"]}, "passivated": {"HSE06": ["+1", "0", "−1"], "HISS": ["+1", "0", "−1"], "TASK": ["0", "−1"]}}, "charge_transition_levels_eV": {"bare": {"+1/0": {"HSE06": -0.08, "HISS": 0.03, "TASK": -0.47, "r²SCAN": -0.33}, "0/−1": {"HSE06": 0.82, "HISS": 1.16, "TASK": 0.53, "r²SCAN": 0.56}}, "passivated": {"+1/0": {"HSE06": 0.33, "HISS": 0.45, "TASK": -0.06}, "0/−1": {"HSE06": 0.57, "HISS": 0.81, "TASK": 0.04, "r²SCAN": -0.71}}}, "agreement_of_the_functionals": {"spread_of_the_binding_energy_at_mid-gap": "0.30 eV, or 5% of HSE06's binding energy", "all_give_the_reaction_with_the_elements_one_sign": true}, "bare_at_mid-gap_in_HSE06": [{"charge": "0", "net_spin_moment_mu_B": 1, "atoms": [{"atom": "Si124", "bonds_angstrom": {"Si118": 2.326, "Si113": 2.342, "Si127": 2.378}, "bond_angles_degrees": [102.5, 109.3, 110.7], "iao_charge": -0.03, "iao_charge_in_the_clean_stack": 0.07}], "largest_move_of_a_host_atom_angstrom": {"within 5 Å": 0.06, "beyond": 0.01}, "hirshfeld_spins": {"Si124": 0.58}, "hyperfine_couplings_MHz": [{"atom": "Si124", "isotope": "Si-29", "isotropic": -311.6, "principal_values": [-449.4, -243.3, -242.0]}, {"atom": "Si108", "isotope": "Si-29", "isotropic": -39.0, "principal_values": [-47.6, -35.1, -34.2]}, {"atom": "Si103", "isotope": "Si-29", "isotropic": -30.9, "principal_values": [-37.3, -28.4, -27.0]}, {"atom": "Si127", "isotope": "Si-29", "isotropic": -10.2, "principal_values": [-18.8, -6.7, -5.0]}], "localised_orbitals": [{"eV": -0.37, "spin": "up", "filling": 1.0, "share_on_the_near_atoms": 0.47, "largest_shares": {"Si124": 0.22, "Si103": 0.04, "Si113": 0.04, "Si118": 0.04}}, {"eV": 1.16, "spin": "down", "filling": 0.0, "share_on_the_near_atoms": 0.72, "largest_shares": {"Si124": 0.4}}], "included_correction_for_periodic_images_eV": 0.0}], "passivated_in_HSE06": [{"charge": "+1", "net_spin_moment_mu_B": 0, "atoms": [{"atom": "O263", "bonds_angstrom": {"Si124": 1.602, "Si113": 1.695}, "bond_angles_degrees": [122.2], "iao_charge": -0.85}, {"atom": "Si124", "bonds_angstrom": {"O263": 1.602, "Si118": 2.253, "Si127": 2.37}, "bond_angles_degrees": [115.7, 120.3, 120.6], "iao_charge": 0.82, "iao_charge_in_the_clean_stack": 0.07}, {"atom": "Si113", "bonds_angstrom": {"O263": 1.695, "Si123": 2.322, "Si104": 2.329, "Si103": 2.354}, "bond_angles_degrees": [99.9, 109.6, 109.7, 109.9, 110.4, 116.8], "iao_charge": 0.43, "iao_charge_in_the_clean_stack": -0.1}], "new_bonds_angstrom": {"Si113–O263": 1.69, "Si124–O263": 1.6}, "broken_bonds_angstrom": {"Si113–Si124": 2.89}, "largest_move_of_a_host_atom_angstrom": {"within 5 Å": 0.56, "beyond": 0.07}, "localised_orbitals": [{"eV": 0.64, "spin": "both", "filling": 0.0, "share_on_the_near_atoms": 0.75, "largest_shares": {"Si124": 0.38}}], "included_correction_for_periodic_images_eV": 0.06}, {"charge": "0", "net_spin_moment_mu_B": 1, "atoms": [{"atom": "O263", "bonds_angstrom": {"Si124": 1.633, "Si113": 1.659}, "bond_angles_degrees": [129.5], "iao_charge": -0.87}, {"atom": "Si124", "bonds_angstrom": {"O263": 1.633, "Si118": 2.311, "Si127": 2.367}, "bond_angles_degrees": [107.6, 111.0, 116.6], "iao_charge": 0.52, "iao_charge_in_the_clean_stack": 0.07}, {"atom": "Si113", "bonds_angstrom": {"O263": 1.659, "Si123": 2.318, "Si104": 2.329, "Si103": 2.352}, "bond_angles_degrees": [96.3, 109.5, 109.7, 110.2, 114.1, 116.2], "iao_charge": 0.47, "iao_charge_in_the_clean_stack": -0.1}], "new_bonds_angstrom": {"Si113–O263": 1.66, "Si124–O263": 1.63}, "broken_bonds_angstrom": {"Si113–Si124": 2.98}, "largest_move_of_a_host_atom_angstrom": {"within 5 Å": 0.43, "beyond": 0.09}, "hirshfeld_spins": {"Si124": 0.55}, "hyperfine_couplings_MHz": [{"atom": "Si124", "isotope": "Si-29", "isotropic": -440.0, "principal_values": [-573.9, -375.0, -371.0]}, {"atom": "Si108", "isotope": "Si-29", "isotropic": -45.2, "principal_values": [-51.9, -42.5, -41.1]}, {"atom": "O263", "isotope": "O-17", "isotropic": -34.5, "principal_values": [-48.8, -27.9, -26.8]}, {"atom": "Si127", "isotope": "Si-29", "isotropic": -31.9, "principal_values": [-44.9, -26.2, -24.4]}], "localised_orbitals": [{"eV": -0.1, "spin": "up", "filling": 1.0, "share_on_the_near_atoms": 0.79, "largest_shares": {"Si124": 0.42, "Si118": 0.07}}], "included_correction_for_periodic_images_eV": 0.0, "near_atoms_angstrom": {"O263": [-0.78, 0.21, -0.12], "Si124": [0.78, -0.21, 0.12], "Si113": [-1.82, -0.25, -1.33], "Si118": [2.16, 0.87, -1.38], "Si127": [1.29, -2.52, 0.03], "Si103": [-1.07, -2.09, -2.59], "O212": [-3.09, -1.57, 1.27], "Si123": [-3.65, -0.63, 0.04], "Si104": [-2.24, 1.57, -2.72], "N138": [1.85, -2.94, 1.69], "O228": [2.86, -0.46, 2.65], "O218": [1.54, 1.72, 3.21], "Si108": [2.62, -0.88, -2.84], "Si129": [4.06, 0.88, -0.01], "O252": [-4.07, 0.86, 0.61], "O240": [3.67, 1.65, 1.42], "Si174": [3.02, 1.15, 2.83], "Si117": [3.16, -2.59, -1.38], "Si157": [3.13, -2.06, 2.43]}}, {"charge": "−1", "net_spin_moment_mu_B": 0, "atoms": [{"atom": "O263", "bonds_angstrom": {"Si174": 1.639, "Si124": 1.644}, "bond_angles_degrees": [128.1], "iao_charge": -0.9}, {"atom": "Si124", "bonds_angstrom": {"O263": 1.644, "Si118": 2.332, "Si113": 2.361, "Si127": 2.423}, "bond_angles_degrees": [103.1, 104.5, 107.2, 108.8, 113.8, 118.3], "iao_charge": 0.56, "iao_charge_in_the_clean_stack": 0.07}, {"atom": "N139", "bonds_angstrom": {"Si184": 1.646, "Si181": 1.652}, "bond_angles_degrees": [123.3], "iao_charge": -1.21, "iao_charge_in_the_clean_stack": -1.12}, {"atom": "Si174", "bonds_angstrom": {"O218": 1.606, "O228": 1.609, "O263": 1.639, "O240": 1.639}, "bond_angles_degrees": [102.8, 102.9, 105.9, 110.9, 115.5, 118.4], "iao_charge": 1.82, "iao_charge_in_the_clean_stack": 1.73}], "new_bonds_angstrom": {"Si124–O263": 1.64, "Si174–O263": 1.64}, "broken_bonds_angstrom": {"N139–Si174": 3.15}, "largest_move_of_a_host_atom_angstrom": {"within 5 Å": 1.32, "beyond": 0.21}, "included_correction_for_periodic_images_eV": 0.05}], "higher_forms_with_the_passivant": {"charge −1": {"r²SCAN": [{"eV_higher": 0.74, "net_spin_moment_mu_B": 0, "new_bonds_angstrom": {"Si124–O263": 1.55}}]}}, "run_times": ["r²SCAN relaxation in our DFT code, 10 runs (261 to 262 atoms): 54 to 230 s each on 16 vCPUs (AMD EPYC).", "search of the defect's forms with the learned potential PET-MAD, 3 runs (261 to 262 atoms): 178 to 667 s each on 16 vCPUs (AMD EPYC, Intel Xeon).", "r²SCAN single point with a search for lower states in our DFT code, 4 runs (261 to 262 atoms): 115 to 576 s each on 16 vCPUs (AMD EPYC).", "r²SCAN rough single points on the proposed forms in our DFT code, 4 runs (261 to 262 atoms): 38 to 163 s each on 16 vCPUs (AMD EPYC, AMD EPYC 9755, Intel Xeon).", "HSE06 relaxation in our DFT code, 4 runs (261 to 262 atoms): 18 to 24 s each on one H200.", "HSE06 single point with a search for lower states in our DFT code, 4 runs (261 to 262 atoms): 33 to 38 s each on one H200.", "HISS single point with a search for lower states in our DFT code, 4 runs (261 to 262 atoms): 50 to 76 s each on one H200.", "TASK single point with a search for lower states in our DFT code, 4 runs (261 to 262 atoms): 108 to 199 s each on 16 vCPUs (AMD EPYC).", "r²SCAN relaxation in our DFT code, 13 runs (262 atoms): 12 to 22 s each on one H100.", "relaxations with a learned potential, and not DFT, 4 runs (262 atoms): 4 to 14 s each on one shared H100.", "r²SCAN single point with a search for lower states in our DFT code, 2 runs (262 atoms): 13 to 15 s each on one H100.", "HSE06 relaxation in our DFT code, 3 runs (262 atoms): 15 to 80 s each on one H100.", "HSE06 single point with a search for lower states in our DFT code, 3 runs (262 atoms): 37 to 43 s each on one H100.", "HISS single point with a search for lower states in our DFT code, 3 runs (262 atoms): 51 to 72 s each on one H100.", "TASK single point with a search for lower states in our DFT code, 3 runs (262 atoms): 12 to 14 s each on one H100."]}